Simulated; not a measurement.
{"formula": "FrPaCl6", "space_group": "R-3m", "property": "spin–orbit splittings at the band edges", "method": {"name": "r²SCAN with spin–orbit coupling", "program": "dft", "known_error": "In our tests on 11 semiconductors with no atom heavier than tellurium, r²SCAN's split-off energies were typically 5% under the measured ones (in Carrier and Wei, arXiv:cond-mat/0403409), while its gaps are usually too narrow, and its spin splittings have had only one test against measurement (Sakano et al., arXiv:1205.3005)."}, "notes": ["The bands, and so the gap, were made self-consistent with spin–orbit coupling, with no atom moved.", "The crystal has an inversion, which with time reversal keeps every level twofold, so no band's spins are split.", "Coordinates of k are in the reciprocal axes of the conventional cell.", "The remaining notes are on the crystal's structure and ground state.", "Nearly all the compounds of Fr from which the hull is built are copies of like elements' compounds, so a missing competing phase is likelier than usual.", "Few compounds of Pa have been made, so a missing competing phase is likelier than usual.", "Where empty 5f levels set the gap, that in r²SCAN+rVV10 can be far narrower than a hybrid functional's, and we haven't tested it against measurement.", "With spin–orbit coupling a gap in r²SCAN+rVV10 is usually too narrow, so it needn't be nearer the real one than the gap without."], "structure": {"cell": {"a": 7.066, "c": 19.348}, "sites": [["Fr", "3a", 0, 0, 0], ["Pa", "3b", 0, 0, 0.5], ["Cl", "18h", 0.1693, 0.8307, 0.4235]], "relaxed_in": "r²SCAN+rVV10", "starting_structure": "a guess, made by putting other elements into another crystal's structure, with its cell estimated from like compounds, by learned potentials and a fit to DFT's volumes"}, "values": {"r²SCAN_gap_without_the_coupling_eV": 2.86, "r²SCAN_gap_with_the_coupling_eV": 2.7, "valence_top_at": "zone-boundary point k = (0, 0, 1.5)", "conduction_bottom_at": "zone-boundary point k = (0, 0, 1.5)", "valence_spin_splitting_meV": 0, "valence_spin_splitting_coefficient_α_eV_Å": 0, "conduction_spin_splitting_meV": 0, "conduction_spin_splitting_coefficient_α_eV_Å": 0}, "ground_state": {"method": "r²SCAN+rVV10", "program": "dft", "energy_above_hull_meV_per_atom": 0, "magnetic_order": "none"}, "notes_on_the_results": {"notes": ["Without the coupling, the valence edge at the zone-boundary point k = (0, 0, 1.5) has three levels within 276 meV. With it, the second pair of levels there lies 54 meV lower than the first, and the third 311 meV lower. The closest fit to one threefold level has a split-off energy of 89 meV. That doesn't count as a value, since unrelated levels can fit an energy so far under their spread by chance.", "Without the coupling, the conduction edge isn't a threefold level that lies clear of the other bands, so it gets no split-off energy."]}, "run_times": {"this_property": ["r²SCAN single point, 2 runs (8 atoms): 11 s (162 k-points) and 18 s (50 k-points) on 4 vCPUs.", "r²SCAN single point with band energies, 2 runs (8 atoms, 50 k-points): 5 s (bands at 3 k-points) and 24 s (bands at 32 k-points) on 4 vCPUs.", "r²SCAN+SOC single point with band energies (8 atoms, 50 k-points, with a search for the band edges over many further k-points): 40 s on 16 vCPUs (AMD EPYC).", "Together these used 15 vCPU-minutes."]}}